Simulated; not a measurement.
{"formula": "Ca2Mg3Zn", "space_group": "P6_3/mmc", "property": "electric field gradients and quadrupole couplings", "method": {"name": "r²SCAN", "program": "dft", "known_error": "In our tests on 74 crystals, 83 quadrupole couplings of various elements lay typically 10% from the measured ones, and within 25% four times in five, though small ones can be far off."}, "notes": ["The gradients are for atoms at rest. Vzz is the tensor's principal value of largest size. A coupling is the size of eQVzz/h, for the isotope's tabulated quadrupole moment Q (Stone, IAEA, INDC(NDS)-0833, 2021)."], "caution": "Some of these results are doubtful; see the notes after them.", "structure": {"cell": {"a": 6.098, "c": 9.574}, "sites": [["Ca", "4f", "1/3", "2/3", 0.0584], ["Mg", "6h", 0.8365, 0.673, 0.25], ["Zn", "2a", 0, 0, 0]], "relaxed_in": "r²SCAN", "starting_structure": "a calculated one from the Alexandria database"}, "values": {"sites": {"Ca": {"Vzz_1e21_V_per_m2": null}, "Mg": {"Vzz_1e21_V_per_m2": null}, "Zn": {"Vzz_1e21_V_per_m2": -1.24, "asymmetry": 0.0, "Vzz_axis": "along c", "isotope": "67Zn", "quadrupole_coupling_size_MHz": 3.65, "highest_NQR_line_MHz": 1.1}}}, "ground_state": {"method": "r²SCAN", "program": "dft", "energy_above_hull_meV_per_atom": 19, "magnetic_order": "none"}, "notes_on_the_results": {"notes": ["In 10²¹ V/m², Vzz comes out as +0.22 (asymmetry 0.00) at Ca and −0.13 (asymmetry 0.03) at Mg. That isn't given as a value, since it changes much with the k-points.", "At Zn, a coarser mesh of k-points changes the gradient by 8%."]}, "run_times": {"this_property": ["r²SCAN single point with electric field gradients (12 atoms, 847 k-points): 9 s on 16 vCPUs (AMD EPYC).", "r²SCAN single point with electric field gradients (12 atoms, 384 k-points): 19 s on 4 vCPUs (AMD EPYC).", "Together these used 3.7 vCPU-minutes."]}}